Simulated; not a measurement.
{"film": "amorphous sp²-bonded BN", "guest": "Sc", "charge": "+1", "method": "Plane-wave PAW DFT in our DFT code, at Γ, in fixed periodic cells with one added atom of the guest. Many starts were proposed by a learned potential, and r²SCAN found every structure here, with a cutoff of 330 eV, coarse grids and a held total spin. Energies are single points at those structures, with a free spin and the program's search for lower electronic states, in r²SCAN, r²SCAN+rVV10 and PBEsol at 570 eV, and in HSE06 and DD-PBE0 at 510 eV. (The cutoffs are smooth, and the program's warnings quote their upper ends, 10% higher.) Another method may prefer another site, spin or path than r²SCAN's. DD-PBE0 is PBE0 with 1/ε∞ of exact exchange, here 0.27. A full shell with a wide gap was tested for a magnetic state only in r²SCAN. There is no spin–orbit coupling, and no thermal or zero-point term. A cell's highest filled and lowest empty Kohn–Sham levels are given where they lie at the guest, shifted for its images, which can put them outside the gap.", "cells": "The film is modelled by 5 periodic cells, with no surface, which were chosen from 12 for a low energy and a wide gap. Each was built from chosen groups, with no dangling bond, by Wooten, Winer and Weaire's bond switching on our own rough springs, at a chosen 2.1 g/cm³, so its chemistry is assumed, and a deposited film has more defects. The learned potential PET-MAD-S 1.6 then relaxed each, with or without a brief anneal, and kept whichever of 20 or more local disturbances lowered it, and r²SCAN+rVV10 relaxed it to zero stress. This record uses 3 of them.", "check_against_measurements": "This film and charge haven't been checked. In the method's main check, which it missed, singly charged ions' barriers in SiO₂ and As₂Se₃ were about a quarter too low. Six looser comparisons were from 56% too low to 31% too high, and four disputed or doubtful measurements were missed by factors of 2 to 9.", "known_errors": "Cells' barriers scatter by a median 21% of their mean. A missed chain leaves a barrier too high, and a missed site too low. Searched twice as hard from another seed, 11 barriers under 2.8 eV moved by a mean of 7% (37% at worst). Higher ones are usually too high: 11 moved by a mean of 12% (39% at worst), mostly downwards. The RPA, at r²SCAN's structures, differed from 113 full shells' barriers by a mean of 4%, and VASP's r²SCAN from 14 barriers by 1%. In cells four times as large, 9 barriers at charge +1 moved by a mean of 1.4%, and 3 other saddles weren't found again. Real films have rarer and deeper traps, and other defects, than a few small cells do.", "film_alone": {"atoms_in_a_cell": {"B": 66, "N": 66}, "density_g_per_cm3": 2.14, "r²SCAN_permittivity_at_Γ_as_a_median_of_three_cells": {"static": 5.74, "optical": 3.69}, "gap_at_Γ_eV": {"r²SCAN": 2.53, "r²SCAN+rVV10": 2.5, "PBEsol": 1.99, "HSE06": 3.39, "DD-PBE0": 4.33}, "flaws_summed_over_these_cells": {"B with 4 bonds": 2}}, "definitions": "A cell's barrier is the highest top on the lowest chain of hops found that takes the guest from its lowest site to a site at least 10 Å away, and counts from the lowest site. The search, in r²SCAN, pulled the guest from the low sites in many directions, ran elastic bands between some of them, converged the saddles that mattered, and relaxed to both sides of each. The other methods were run only at the first site and r²SCAN's one or two highest tops, so they can miss their own highest. It's that atom's own barrier, with no field and no other defect. The charge is the whole cell's, and the barrier has no correction for its images. The film's strain energy is that of its atoms as they stand, with the guest taken away, over the untouched film. Its lasting change compares the last site with the first, each emptied and relaxed. Two of the film's atoms count as bonded up to 0.33 Å over their covalent radii's sum, unless both are Si, Ge, B or P and they share two or more N, O or C neighbours. A bond is listed as broken or made only if their distance also changes by over 0.5 Å, and a metal's contacts with metals, Si or Ge aren't listed.", "this_charge's_mean_energy_over_the_stablest_at_mid-gap_eV": {"r²SCAN": 0.0, "HSE06": 0.0}, "methods_spread_percent_of_r²SCAN's": 5, "methods_agree_on_the_cells'_order": true, "rates": {"about": "log₁₀ of the rate a second of such a move, from each method's mean barrier, with an assumed prefactor of 10¹³ a second, no field, and the film and the charge unchanged. An error of 0.2 eV is 1.5 powers of ten at 400 °C.", "100 °C": {"r²SCAN": -31.6, "r²SCAN+rVV10": -32.1, "PBEsol": -32.7, "HSE06": -33.3, "DD-PBE0": -33.6, "r²SCAN's_slowest_and_fastest_cells": [-52.1, -14.2]}, "400 °C": {"r²SCAN": -11.7, "r²SCAN+rVV10": -12.0, "PBEsol": -12.3, "HSE06": -12.7, "DD-PBE0": -12.8, "r²SCAN's_slowest_and_fastest_cells": [-23.1, -2.1]}}, "by_cell": {"cell 1": {"search": "5 paths that a learned potential proposed, 1035 pulls (317 of them drawing together atoms of the film that had lost a bond) and 17 bands met 354 sites and 110 converged saddles, in 72,389 force calls, of which the last 569 gained little or nothing.", "r²SCAN": {"lowest_site": {"film's_bonds_changed": {"broken": {"B–N": 8}, "made": {"B–N": 13, "B–B": 1}}, "neighbours_Å": "N 2.05, N 2.17, N 2.26, N 2.29, B 2.83, N 2.84", "guest's_Bader_charge_e": 1.98, "cell's_moment_μB": 0, "lowest_empty_level": {"over_the_film's_valence_edge_eV": 1.59, "share_on_the_guest": 0.68}, "film's_strain_energy_eV": 1.3}, "highest_top": {"distance_from_the_lowest_site_Å": 8.9, "film's_bonds_changed_since_then": {"broken": {"B–N": 8}, "made": {"B–N": 4}}, "neighbours_Å": "N 1.94, N 2.06, B 2.25, N 2.36, N 2.42", "guest's_Bader_charge_e": 1.94, "cell's_moment_μB": 0, "lowest_empty_level": {"over_the_film's_valence_edge_eV": 1.12, "share_on_the_guest": 0.62}, "film's_strain_energy_eV": 4.05}, "hops": [{"top_eV": 4.2, "top_is": "the highest point of a pull or a band, as no saddle converged", "neighbours_at_the_top_Å": "B 2.20, N 2.25, N 2.32, N 2.36, N 2.40, N 2.63", "next_site_eV": 0.43, "neighbours_there_Å": "N 2.05, N 2.18, N 2.23, N 2.31, B 2.83, N 2.85", "guest_moves_Å": 0.0, "film's_largest_move_Å": 0.7, "lesser_sites_passed": 3}, {"top_eV": 2.63, "neighbours_at_the_top_Å": "N 2.09, N 2.16, N 2.22, N 2.37, N 2.55", "next_site_eV": 0.3, "neighbours_there_Å": "N 2.06, N 2.10, N 2.30, N 2.35, N 2.39, N 2.93", "guest_moves_Å": 1.5, "film's_largest_move_Å": 1.9}, {"top_eV": 4.27, "neighbours_at_the_top_Å": "N 1.94, N 2.17, N 2.25", "next_site_eV": 3.03, "neighbours_there_Å": "N 2.20, N 2.22, N 2.24, N 2.35, N 2.42", "guest_moves_Å": 4.3, "film's_largest_move_Å": 1.5, "lesser_sites_passed": 3}, {"top_eV": 4.82, "neighbours_at_the_top_Å": "N 1.94, N 2.06, B 2.25, N 2.36, N 2.42", "next_site_eV": 2.48, "neighbours_there_Å": "N 2.00, N 2.07, N 2.28, N 2.34, N 2.50", "guest_moves_Å": 6.2, "film's_largest_move_Å": 1.8, "lesser_sites_passed": 9}, {"top_eV": 3.29, "neighbours_at_the_top_Å": "N 2.06, N 2.14, N 2.24, N 2.34, N 2.69, B 2.81", "next_site_eV": 2.43, "neighbours_there_Å": "N 2.02, N 2.13, N 2.15, N 2.23, B 2.45, B 2.46, N 2.57", "guest_moves_Å": 0.2, "film's_largest_move_Å": 0.9, "lesser_sites_passed": 2}, {"top_eV": 4.39, "neighbours_at_the_top_Å": "B 2.27, N 2.29, N 2.30, B 2.37, N 2.40, N 2.91", "next_site_eV": 4.28, "neighbours_there_Å": "B 2.23, N 2.26, N 2.31, N 2.39, B 2.43, N 2.48, N 2.49", "guest_moves_Å": 2.3, "film's_largest_move_Å": 0.6, "lesser_sites_passed": 1}], "film's_bonds_changed_at_the_end": {"broken": {"B–N": 2, "B–B": 1}, "made": {"B–N": 3}}, "lasting_change_in_the_film_eV": -1.21}}, "cell 3": {"search": "10 paths that a learned potential proposed, 592 pulls (137 of them drawing together atoms of the film that had lost a bond) and 23 bands met 331 sites and 80 converged saddles, in 42,274 force calls, of which the last 4,846 gained little or nothing.", "r²SCAN": {"lowest_site": {"film's_bonds_changed": {"broken": {"B–N": 13}, "made": {"B–N": 19, "B–B": 1}}, "neighbours_Å": "N 2.04, N 2.19, N 2.27, N 2.30, B 2.36, N 2.43, N 2.44, N 2.72", "guest's_Bader_charge_e": 1.94, "cell's_moment_μB": 0, "film's_strain_energy_eV": -1.92}, "highest_top": {"distance_from_the_lowest_site_Å": 5.0, "film's_bonds_changed_since_then": {"broken": {"B–B": 1, "B–N": 2}, "made": {"B–B": 1, "B–N": 1}}, "neighbours_Å": "N 1.91, N 2.15, N 2.34", "guest's_Bader_charge_e": 1.93, "cell's_moment_μB": 0, "lowest_empty_level": {"over_the_film's_valence_edge_eV": 0.28, "share_on_the_guest": 0.7}, "film's_strain_energy_eV": -1.04}, "hops": [{"top_eV": 0.62, "neighbours_at_the_top_Å": "N 2.08, N 2.15, N 2.29, N 2.34, B 2.38, N 2.44, N 2.45, N 2.81", "next_site_eV": 0.29, "neighbours_there_Å": "N 2.06, N 2.15, N 2.26, N 2.35, B 2.41, N 2.46, N 2.53, N 2.84", "guest_moves_Å": 0.2, "film's_largest_move_Å": 0.8}, {"top_eV": 3.05, "neighbours_at_the_top_Å": "N 1.91, N 2.15, N 2.34", "next_site_eV": 2.22, "neighbours_there_Å": "N 1.99, N 2.18, N 2.29, N 2.58", "guest_moves_Å": 5.9, "film's_largest_move_Å": 1.1, "lesser_sites_passed": 3}, {"top_eV": 3.03, "neighbours_at_the_top_Å": "N 2.11, N 2.14, N 2.46, N 2.56, N 2.65", "next_site_eV": 1.37, "neighbours_there_Å": "N 2.08, N 2.12, N 2.32, N 2.67, N 2.69", "guest_moves_Å": 1.2, "film's_largest_move_Å": 1.5, "lesser_sites_passed": 2}, {"top_eV": 2.16, "neighbours_at_the_top_Å": "N 2.03, N 2.22, B 2.37, N 2.38, N 2.42", "next_site_eV": 1.32, "neighbours_there_Å": "N 2.08, N 2.19, N 2.40, N 2.57, N 2.60", "guest_moves_Å": 0.0, "film's_largest_move_Å": 0.9, "lesser_sites_passed": 2}, {"top_eV": 2.22, "neighbours_at_the_top_Å": "N 1.97, B 2.25, N 2.31, N 2.35", "next_site_eV": 1.81, "neighbours_there_Å": "N 2.02, N 2.12, B 2.25, N 2.33, B 2.36, B 2.39, N 2.44", "guest_moves_Å": 3.3, "film's_largest_move_Å": 0.6, "lesser_sites_passed": 1}, {"top_eV": 2.31, "neighbours_at_the_top_Å": "N 2.06, N 2.09, N 2.25, B 2.28, B 2.40, B 2.86", "next_site_eV": 1.35, "neighbours_there_Å": "N 2.02, N 2.05, N 2.47, N 2.59, B 2.61, B 2.79, N 2.90, B 2.94", "guest_moves_Å": 2.1, "film's_largest_move_Å": 0.4}], "film's_bonds_changed_at_the_end": {"broken": {"B–N": 4}, "made": {"B–N": 2}}, "lasting_change_in_the_film_eV": 0.54}}}, "doubts": ["Some of these results are doubtful; see the notes after them."], "notes_on_the_results": {"doubts": ["At the lowest site in cell 1, the guest binds to or undoes a flaw of the cell's own (B with 4 bonds), which may hold some of the charge, and may be rarer in a real film.", "The search in cell 1 was still finding lower chains or sites near its end.", "At the lowest site in cell 2, in PBEsol, an electron lies in the film, away from the guest.", "At the lowest site in cell 2, the state in r²SCAN, r²SCAN+rVV10, PBEsol, HSE06 and DD-PBE0 has a moment of about 0 μB, but the structure was found with 2.", "At the highest top in cell 2, the state in r²SCAN, r²SCAN+rVV10, PBEsol, HSE06 and DD-PBE0 has a moment of about 0 μB, but the structure was found with 2."]}, "run_times": ["further relaxations at one charge, in r²SCAN at the searches' cutoff, in our DFT code, 2 runs (133 atoms): 1,298 to 1,497 s each on 8 vCPUs (AMD EPYC).", "a stretch of the search for hops, in r²SCAN at the searches' cutoff, in our DFT code, 8 runs (133 atoms): 1,528 to 7,802 s each on 16 vCPUs (AMD EPYC, AMD EPYC 9755, Intel Xeon, Intel Xeon 6975P-C).", "searches for saddles and their ends with a learned potential, and not DFT, 4 runs (133 atoms): 597 to 776 s each on one shared H100.", "saddles from proposed paths, in r²SCAN at the searches' cutoff, in our DFT code, 2 runs (133 atoms): 7,975 to 15,499 s each on 8 vCPUs (Intel Xeon).", "a stretch of the search for hops, in r²SCAN at the searches' cutoff, in our DFT code, 6 runs (133 atoms): 365 to 3,642 s each on one H100.", "bands that could complete a lower chain, in r²SCAN at the searches' cutoff, in our DFT code, 4 runs (133 atoms): 29 to 105 s each on one H100.", "single points in r²SCAN, with the search for lower states, in our DFT code, 12 runs (132 to 133 atoms): 89 to 847 s each on 8 vCPUs (AMD EPYC 9755, Intel Xeon, Intel Xeon 6975P-C).", "single points in r²SCAN, then r²SCAN+rVV10, then PBEsol, with the search for lower states, in our DFT code, 8 runs (133 atoms): 114 to 244 s each on 8 vCPUs (AMD EPYC, AMD EPYC 9755, Intel Xeon, Intel Xeon 6975P-C).", "single points in HSE06, then DD-PBE0, with the search for lower states, in our DFT code, 8 runs (133 atoms): 24 to 52 s each on one H100.", "relaxations of the film with the guest taken out, in r²SCAN at the searches' cutoff, in our DFT code, 3 runs (132 atoms): 445 to 542 s each on 4 vCPUs (AMD EPYC 9755, Intel Xeon).", "further relaxations at one charge, in r²SCAN at the searches' cutoff, in our DFT code (133 atoms): 143 s on one H100."]}